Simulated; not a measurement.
{"subject": "A step of wet etching: the Si–Ge bond of SiH(GeH₃)₂–GeH₃, attacked in water by HO₂⁻, as an oxidant, with 3 further water molecules", "context": "The cluster is a free molecule that stands for one site of SiGe, with no lattice to hold it. The etchant is met in the SC-1 clean. Clusters and etchants are crossed systematically, so this needn't be a workable etch, and one step's rate isn't a film's etch rate.", "cluster_smiles": "[GeH3][SiH:1]([GeH3])[GeH3:2]", "etchant_smiles": "[O-:3][OH:4]", "numbered_atoms": "1 is the centre, 2 leaves it, and 3 or an atom like it attacks, and parts from 4. Protons on N, O, S and halogens are free to move, so the names are of the starting forms.", "total_charge": -1, "method": {"search": "A learned potential (OrbMol-v2), with a correction for the solvent that we fitted to DFT, searched at random for the complexes, intermediates and saddles, with protons passing directly or by way of the other molecules. It kept only paths on which the named etchant breaks the named bond, though a water may bind the centre too, and which leave the cluster's other bonds whole. So an attack by another of the molecules, on another bond or on a capping group may be faster. Most of that search ran on a quicker network that we taught to copy the potential, which then refined the lowest. All structures are closed shells, so no path by way of radicals, or of the solid's own electrons and holes, was searched.", "structures_and_vibrations": "B3LYP-D4 in PySCF, in a C-PCM continuum of water with SMD's radii (but at least 2 Å for metals), then converged the lowest candidates, followed each saddle downhill to both its ends by relaxations in short steps, and gave the vibrations, by differences of its forces. Its basis is def2-SVP on H to F, and def2-TZVP on heavier atoms without the main groups' f functions, with diffuse functions on N, chalcogens and halogens. Every structure, vibration and energy here is from DFT or beyond. ", "energies": "Final energies are single points by PySCF, in the def2-TZVPD basis with density fitting, in SMD's continuum of water at 25 °C, with SMD18's radii for Br and I and at least 2 Å for each metal. Elements past Kr have def2's scalar-relativistic core potentials, and there is no other relativity, no spin–orbit coupling and no counterpoise correction. The second continuum is C-PCM, with 1.2 times the van der Waals radii (1.32 Å for H, and at least 2.4 Å for metals) and no surface tensions. The values in a vacuum are on the same structures. There most ions with two or more negative charges don't bind their last electrons, which only the basis holds in. CCSD(T) is a composite estimate of its basis limit in a vacuum, with ωB97M-V's solvation energy added: Hartree–Fock in quadruple zeta, MP2's correlation extrapolated from triple and quadruple zeta (both by PySCF), and Psi4's DLPNO-CCSD(T) less its local MP2 in triple zeta, with its normal cut-offs, but for a tight one on pairs and looser ones on triples. The bases are jun-cc-pV(n+d)Z for H, B to F and Al to Cl, cc-pwCVnZ for the d block, and aug-cc-pwCVnZ less its highest diffuse shell for the heavier p block, with core potentials from Cu on. The d block's outer cores and the heavier p block's d shells are correlated, and other cores are frozen. On 14 small reactions of ours, the local approximation was 0.014 eV (0.6% of their mean size) from canonical CCSD(T) on average, and at most 0.04 eV (3%), and bound every complex a little too weakly.", "charges_and_bond_orders": "Charges, Wiberg's bond orders (both in intrinsic atomic orbitals) and frontier levels are ωB97M-V's in SMD. Atoms are numbered by their lines in that point's own structure, and angles are in degrees.", "free_energies": "A free energy adds to each method's energy the zero-point and thermal terms of a rigid rotor and harmonic oscillator, with Grimme's free-rotor entropy for soft modes, at 1 mol/L. Each state is the lowest arrangement that was found for it, with no symmetry number or entropy of conformers, so values are for one bond. Changes of conformer and of hydrogen bonds, the moves of protons away from an intermediate's centre or within the reactants' and products' complexes, and a metal's uptake of water are all taken to be fast.", "barriers_and_rates": "The barrier is the largest rise in free energy along the path, from the separate reactants, their complex, or any intermediate that is reached before that rise's top. B3LYP-D4, with estimated thermal terms, judges which minima off the path are so reached. But where such a minimum seemed deep enough to raise the barrier, and its way in lay within about 30 kJ/mol of that top, ωB97M-V at 25 °C settles it for all methods. Every method's barrier is along the path that is lowest by ωB97M-V, which needn't be its own lowest. Rates are Eyring's, with no tunnelling or recrossing. The continuum is that of pure water at 25 °C at every temperature, which is a rough stand-in for a hot or concentrated bath, and its own entropy is counted in the energy. Bringing molecules together costs a gas's entropy here, so a barrier from the separate reactants probably grows too fast with temperature, by roughly 15 kJ/mol in 100 K, and these rates give no reliable activation energy."}, "known_errors": "These calculations missed their check against measurements, in every method. On 31 measured rates of molecules in water, ωB97M-V's barriers are 13 kJ/mol (17%) off on average, which is over a hundredfold in rate. It orders 49 of 53 clearly different pairs of molecules' rates rightly, but its differences are about as far off as the measured ones are large. Against 19 etch rates of Si, Ge and their compounds, each taken as one site's barrier, it's 27 kJ/mol (30%) off, and orders only 16 of 21 clear pairs rightly, so it doesn't predict selectivities. Its 22 activation energies are 30 kJ/mol (51%) too low on average. No molecule tested an oxidation, fluoride's attack on Si, or any bond of Si or Ge but Si–O, and nothing tested HfO₂, ZrO₂, a low-k film or any III–V compound but AlN. For bonds of Ge, ωB97M-V rightly makes SiGe slower than Si in TMAH, but with a barrier 40 kJ/mol (46%) too high. That of Ge in H₂O₂ is 57 (83%) too high, which wrongly makes it slower than Si there, though it really etches far faster. In our oxidations by peroxides, ωB97M-V is on average 14 kJ/mol (about 12% of the barrier) above CCSD(T) at 100 highest saddles whose O–O is over 1.7 Å, by up to 49, but on average level with it at 292 shorter ones. So a barrier with a long O–O is probably too high, and its choice between two mechanisms with unlike O–O lengths is unreliable. The products' complex is the lowest oxidised form that was found, which may lie further steps beyond the last saddle. In our own tests, three new searches in place of the one, with an earlier and less thorough way of following them up, moved 102 barriers by 4 kJ/mol (6%) on average, 13 of them by over 10, and by at most 26. Converging and vibrating the structures again in a triple-zeta basis on every atom moved 21 smaller cases' barriers by 1.2 kJ/mol (1.4%) on average, and by at most 4. The forces leave out the grid's response. Adding it, on a finer grid, moved 34 structures' free energies by 0.3 kJ/mol on average (0.4% of a typical barrier), and by at most 3.", "separate_reactants": {"about": "The zero of every level is the cluster alone at 1 mol/L, and the etchant together with its waters at 1 mol/L, each in the continuum. The etchant's waters are arranged as in a further search, for forms with fewer hydrogen bonds, whose softer vibrations lower the free energy. ", "cluster": {"centre": "Si2", "centre's_charge": 0.14, "centre's_neighbours": [{"atoms": "Si2–Ge4", "group": "GeH₃, which leaves", "length_ang": 2.39, "bond_order": 0.99, "charge": 0.24}, {"atoms": "Si2–Ge1", "group": "GeH₃", "length_ang": 2.39, "bond_order": 0.99, "charge": 0.24, "angle_from_the_leaving_atom": 110}, {"atoms": "Si2–Ge3", "group": "GeH₃", "length_ang": 2.391, "bond_order": 0.99, "charge": 0.24, "angle_from_the_leaving_atom": 110}, {"atoms": "Si2–H8", "group": "H", "length_ang": 1.49, "bond_order": 0.96, "charge": -0.1, "angle_from_the_leaving_atom": 109}], "highest_filled_eV": -9.488, "lowest_empty_eV": 1.269}, "etchant_with_its_waters": {"molecules": "HO₂⁻ + 3 H₂O", "highest_filled_eV": -8.871, "imaginary_modes_counted_as_real_per_cm": ["54i"]}}, "mechanism": "oxidation in several steps", "lowest_path_found": [{"point": "the reactants' complex", "molecules": "Ge₃SiH₁₀ + HO₂⁻ + 3 H₂O", "free_energy_at_25_C_kJ_per_mol": {"ωB97M-V": 34.7, "PBE0-D3(BJ)": 35.0, "r²SCAN-D4": 34.9, "LC-ωPBE-D3(BJ)": 36.4, "ωB97M-V in C-PCM": 47.3}, "energy_without_thermal_terms_by_ωB97M-V_kJ_per_mol": -27.8, "centre": "Si2", "centre's_charge": 0.13, "centre's_neighbours": [{"atoms": "Si2–Ge4", "group": "GeH₃, which leaves", "length_ang": 2.391, "bond_order": 0.99, "charge": 0.25}, {"atoms": "Si2–Ge1", "group": "GeH₃", "length_ang": 2.391, "bond_order": 0.99, "charge": 0.24, "angle_from_the_leaving_atom": 114}, {"atoms": "Si2–Ge3", "group": "GeH₃", "length_ang": 2.391, "bond_order": 0.99, "charge": 0.25, "angle_from_the_leaving_atom": 109}, {"atoms": "Si2–H13", "group": "H", "length_ang": 1.492, "bond_order": 0.96, "charge": -0.1, "angle_from_the_leaving_atom": 108}]}, {"point": "saddle 1", "what": "Between the two ends of its descents, Si2–O5 forms.", "unstable_mode_per_cm": "83i", "that_mode_mostly_changes": ["Si2–O5"], "free_energy_at_25_C_kJ_per_mol": {"ωB97M-V": 47.7, "PBE0-D3(BJ)": 54.0, "r²SCAN-D4": 47.1, "LC-ωPBE-D3(BJ)": 57.3, "ωB97M-V in C-PCM": 38.3}, "energy_without_thermal_terms_by_ωB97M-V_kJ_per_mol": -24.8, "centre": "Si2", "centre's_charge": 0.24, "centre's_neighbours": [{"atoms": "Si2–Ge4", "group": "GeH₃, which leaves", "length_ang": 2.388, "bond_order": 0.97, "charge": 0.23}, {"atoms": "Si2–Ge1", "group": "GeH₃", "length_ang": 2.391, "bond_order": 0.97, "charge": 0.24, "angle_from_the_leaving_atom": 120}, {"atoms": "Si2–Ge3", "group": "GeH₃", "length_ang": 2.394, "bond_order": 0.97, "charge": 0.23, "angle_from_the_leaving_atom": 117}, {"atoms": "Si2–O5", "group": "O(O)", "length_ang": 2.287, "bond_order": 0.17, "charge": -0.54, "hydrogen_bonds_accepted": 2, "angle_from_the_leaving_atom": 84}, {"atoms": "Si2–H13", "group": "H", "length_ang": 1.531, "bond_order": 0.84, "charge": -0.22, "angle_from_the_leaving_atom": 97}]}, {"point": "intermediate 1", "what": "an adduct", "molecules": "Ge₃SiH₁₁O₂⁻ + 3 H₂O", "free_energy_at_25_C_kJ_per_mol": {"ωB97M-V": 31.5, "PBE0-D3(BJ)": 36.2, "r²SCAN-D4": 28.1, "LC-ωPBE-D3(BJ)": 47.9, "ωB97M-V in C-PCM": 17.5}, "energy_without_thermal_terms_by_ωB97M-V_kJ_per_mol": -39.6, "centre": "Si2", "centre's_charge": 0.49, "centre's_neighbours": [{"atoms": "Si2–Ge4", "group": "GeH₃, which leaves", "length_ang": 2.408, "bond_order": 0.91, "charge": 0.17}, {"atoms": "Si2–Ge1", "group": "GeH₃", "length_ang": 2.592, "bond_order": 0.68, "charge": -0.04, "angle_from_the_leaving_atom": 89}, {"atoms": "Si2–Ge3", "group": "GeH₃", "length_ang": 2.393, "bond_order": 0.95, "charge": 0.18, "angle_from_the_leaving_atom": 119}, {"atoms": "Si2–O5", "group": "O(O)", "length_ang": 1.859, "bond_order": 0.41, "charge": -0.56, "hydrogen_bonds_accepted": 1, "angle_from_the_leaving_atom": 87}, {"atoms": "Si2–H13", "group": "H", "length_ang": 1.492, "bond_order": 0.89, "charge": -0.16, "angle_from_the_leaving_atom": 124}]}, {"point": "saddle 2", "what": "Between the two ends of its descents, Ge4–O6 forms, Si2–Ge4 breaks and O5–O6 breaks.", "unstable_mode_per_cm": "517i", "that_mode_mostly_changes": ["O5–O6", "Ge4–O6"], "free_energy_at_25_C_kJ_per_mol": {"ωB97M-V": 76.6, "PBE0-D3(BJ)": 66.6, "r²SCAN-D4": 32.7, "LC-ωPBE-D3(BJ)": 109.0, "ωB97M-V in C-PCM": 65.4}, "energy_without_thermal_terms_by_ωB97M-V_kJ_per_mol": 11.8, "centre": "Si2", "centre's_charge": 0.55, "centre's_neighbours": [{"atoms": "Si2–Ge4", "group": "GeH₃(O), which leaves", "length_ang": 2.531, "bond_order": 0.66, "charge": 0.19}, {"atoms": "Si2–Ge1", "group": "GeH₃", "length_ang": 2.399, "bond_order": 0.94, "charge": 0.16, "angle_from_the_leaving_atom": 119}, {"atoms": "Si2–Ge3", "group": "GeH₃", "length_ang": 2.495, "bond_order": 0.79, "charge": 0.07, "angle_from_the_leaving_atom": 89}, {"atoms": "Si2–O6", "group": "O(Ge)(O)", "length_ang": 1.773, "bond_order": 0.51, "charge": -0.58, "hydrogen_bonds_accepted": 1, "angle_from_the_leaving_atom": 69}, {"atoms": "Si2–H13", "group": "H", "length_ang": 1.497, "bond_order": 0.88, "charge": -0.17, "angle_from_the_leaving_atom": 129}], "other_changing_bonds": [{"atoms": "Ge4–O6", "length_ang": 2.529, "bond_order": 0.2}, {"atoms": "O5–O6", "length_ang": 1.681, "bond_order": 0.75}]}, {"point": "the products' complex", "molecules": "Ge₂SiH₇O⁻ + GeH₄O + 3 H₂O", "free_energy_at_25_C_kJ_per_mol": {"ωB97M-V": -393.1, "PBE0-D3(BJ)": -376.2, "r²SCAN-D4": -388.9, "LC-ωPBE-D3(BJ)": -384.5, "ωB97M-V in C-PCM": -396.3}, "energy_without_thermal_terms_by_ωB97M-V_kJ_per_mol": -464.8, "centre": "Si2", "centre's_charge": 0.81, "centre's_neighbours": [{"atoms": "Si2–Ge4", "group": "GeH₃(O), which leaves", "length_ang": 4.446, "bond_order": 0, "charge": 0.81}, {"atoms": "Si2–Ge1", "group": "GeH₃", "length_ang": 2.405, "bond_order": 0.92, "charge": 0.14}, {"atoms": "Si2–Ge3", "group": "GeH₃", "length_ang": 2.404, "bond_order": 0.92, "charge": 0.14}, {"atoms": "Si2–O5", "group": "O", "length_ang": 1.615, "bond_order": 0.9, "charge": -1.02, "hydrogen_bonds_accepted": 3}, {"atoms": "Si2–H13", "group": "H", "length_ang": 1.499, "bond_order": 0.88, "charge": -0.18}]}], "barrier": {"at_25_C_kJ_per_mol": {"ωB97M-V": 76.6, "PBE0-D3(BJ)": 66.6, "r²SCAN-D4": 47.1, "LC-ωPBE-D3(BJ)": 109.0, "ωB97M-V in C-PCM": 65.4}, "range_over_the_methods_kJ_per_mol": 61.9, "that_range_as_percent_of_ωB97M-V's_barrier": 81, "by_ωB97M-V_it_runs": "from the separate reactants to saddle 2", "its_parts_by_ωB97M-V_kJ_per_mol": {"energy_in_a_vacuum": -67.3, "the_continuum": 79.1, "zero_point_energy": 6.3, "thermal_enthalpy": -1.5, "minus_T_times_entropy": 60.1}, "the_same_rise_by_the_structures'_B3LYP-D4_kJ_per_mol": 73.9}, "rates": [{"celsius": 25, "barrier_by_ωB97M-V_kJ_per_mol": 76.6, "log10_of_the_rate_per_second_with_1_mol_per_L_of_etchant": {"ωB97M-V": -0.6, "PBE0-D3(BJ)": 1.1, "r²SCAN-D4": 4.5, "LC-ωPBE-D3(BJ)": -6.3, "ωB97M-V in C-PCM": 1.3}, "log10_of_the_dilute_rate_constant_from_the_separate_reactants_by_ωB97M-V_L_per_mol_s": -0.6}, {"celsius": 80, "barrier_by_ωB97M-V_kJ_per_mol": 87.2, "log10_of_the_rate_per_second_with_1_mol_per_L_of_etchant": {"ωB97M-V": 0.0, "PBE0-D3(BJ)": 1.4, "r²SCAN-D4": 4.2, "LC-ωPBE-D3(BJ)": -4.8, "ωB97M-V in C-PCM": 1.6}}], "net_reaction": {"about": "That bond's reaction with the neutral reagent, between separate molecules in the continuum with no explicit water, each at 1 mol/L but for water, which is pure. The path's own products may differ from these, as by taking up water. Against eight measured equilibria, ωB97M-V's net reactions are 28 kJ/mol (109%) too favourable for the four in which HF replaces a borate's OH, and 6 (47%) off on average for the rest.", "smiles": "OO + [GeH3][SiH]([GeH3])[GeH3] >> O + [GeH3][O][SiH]([GeH3])[GeH3]", "free_energy_at_25_C_kJ_per_mol": {"ωB97M-V": -408.1, "PBE0-D3(BJ)": -386.6, "r²SCAN-D4": -397.8, "LC-ωPBE-D3(BJ)": -401.7, "CCSD(T)": -414.5, "ωB97M-V in C-PCM": -405.4}, "energy_without_thermal_terms_by_ωB97M-V_kJ_per_mol": -421.8}, "other_saddles_or_held_points": {"about": "These are the structures' own B3LYP-D4 energies, with no thermal terms, above the reactants' complex. None is on the paths above.", "list": [{"between": ["intermediate 1", "an intermediate with the bond broken and a new group on the centre"], "is_a_saddle": true, "energy_kJ_per_mol": 34.1, "changing_bonds_ang": ["Si–Ge 3.20"]}]}, "starts_in_the_search": 8086, "series": ["Si–GeH₃, with H or GeH₃ on the centre, in which what changes is the number of GeH₃ groups on the centre", "SiH–GeH₃, with SiH₃ or GeH₃ on the centre, in which what changes is the number of GeH₃ groups on the centre", "MH with three M′H₃ groups, one of which leaves, in which what changes is the elements M and M′", "SiH(GeH₃)₂–GeH₃ with each etchant"], "structures_ang": {"the separate cluster": ["Ge -1.909 -0.690 0.993", "Si -0.333 0.466 -0.381", "Ge 1.278 1.575 0.994", "Ge 0.770 -1.084 -1.828", "H -2.629 0.277 1.957", "H -1.181 -1.755 1.840", "H -2.979 -1.405 0.141", "H -1.051 1.481 -1.202", "H 0.602 2.580 1.951", "H 2.040 0.540 1.848", "H 2.310 2.343 0.141", "H 1.814 -0.373 -2.716", "H 1.503 -2.151 -0.988", "H -0.236 -1.806 -2.750"], "the reactants' complex": ["Ge -1.689 0.018 -1.741", "Si 0.223 1.452 -1.821", "Ge -0.225 3.507 -0.683", "Ge 2.221 0.478 -0.940", "O 0.070 -1.605 1.369", "O 1.292 -1.862 2.130", "O 0.377 -3.085 -0.778", "O -1.737 -3.099 2.570", "O -0.757 0.695 2.346", "H -1.482 -1.225 -2.631", "H -2.919 0.785 -2.277", "H -2.004 -0.448 -0.309", "H 0.474 1.775 -3.255", "H -1.502 4.180 -1.228", "H -0.427 3.264 0.828", "H 0.949 4.496 -0.845", "H 2.449 -0.958 -1.455", "H 2.190 0.445 0.602", "H 3.439 1.330 -1.360", "H 1.923 -1.235 1.736", "H 0.921 -2.555 -1.378", "H 0.258 -2.498 0.034", "H -2.085 -2.559 3.295", "H -1.041 -2.518 2.129", "H -0.434 -0.167 1.935", "H -0.485 1.388 1.727"], "saddle 1": ["Ge 2.946 -0.778 0.009", "Si 0.790 -1.279 0.913", "Ge -0.264 0.307 2.364", "Ge -0.637 -2.824 -0.219", "O 0.021 0.192 -0.662", "O 0.546 -0.031 -2.003", "O -2.572 0.455 -1.038", "O -2.146 3.239 -0.865", "O 0.575 2.752 -0.308", "H 3.328 -1.690 -1.182", "H 4.039 -1.012 1.086", "H 3.104 0.681 -0.472", "H 1.259 -2.224 2.022", "H 0.782 1.253 3.004", "H -0.948 -0.439 3.537", "H -1.341 1.205 1.719", "H -2.069 -2.788 0.369", "H -0.145 -4.288 -0.098", "H -0.789 -2.541 -1.735", "H 0.110 -0.861 -2.269", "H -3.011 0.109 -0.247", "H -1.589 0.312 -0.867", "H -2.408 2.294 -0.929", "H -1.182 3.188 -0.680", "H 0.416 1.767 -0.436", "H 1.185 3.003 -1.016"], "intermediate 1": ["Ge -1.573 -2.377 1.400", "Si -0.728 -0.499 -0.173", "Ge -2.650 -0.796 -1.567", "Ge 1.243 -1.806 -0.627", "O 0.042 0.840 -1.209", "O -0.747 2.068 -1.192", "O 2.211 1.563 1.773", "O 0.092 3.217 1.144", "O 2.612 1.572 -0.922", "H -0.601 -2.766 2.575", "H -2.874 -2.002 2.202", "H -1.953 -3.795 0.841", "H -0.860 0.421 0.994", "H -2.723 0.132 -2.809", "H -2.702 -2.248 -2.106", "H -3.975 -0.592 -0.788", "H 0.833 -3.269 -0.929", "H 2.143 -1.866 0.634", "H 2.163 -1.354 -1.792", "H -0.448 2.507 -0.351", "H 2.468 1.489 0.819", "H 1.881 0.683 2.010", "H 0.490 4.090 1.002", "H 0.841 2.643 1.443", "H 1.669 1.296 -1.088", "H 3.146 0.849 -1.284"], "saddle 2": ["Ge 0.455 0.774 -2.514", "Si 1.388 -0.437 -0.665", "Ge 3.700 0.464 -0.929", "Ge 1.324 0.586 1.650", "O -1.090 -1.997 -0.621", "O -0.099 -0.903 0.182", "O -3.632 0.061 2.218", "O -2.026 1.098 0.255", "O -2.802 -2.546 1.487", "H 0.446 2.298 -2.245", "H -1.012 0.377 -2.827", "H 1.259 0.571 -3.823", "H 1.792 -1.822 -1.065", "H 3.813 2.010 -1.075", "H 4.382 -0.105 -2.213", "H 4.695 0.117 0.220", "H 2.314 -0.251 2.502", "H 1.964 1.992 1.480", "H 0.054 0.784 2.511", "H -3.078 0.500 1.525", "H -3.258 0.357 3.061", "H -2.204 -2.346 0.728", "H -1.319 0.409 0.227", "H -2.441 1.060 -0.620", "H -1.519 -1.386 -1.246", "H -3.105 -1.665 1.795"], "the products' complex": ["Ge 0.261 -2.178 2.141", "Si -0.422 0.100 1.786", "Ge 1.412 1.489 2.481", "Ge 1.824 -0.858 -1.929", "O -0.848 0.376 0.253", "O -2.032 -0.491 -3.158", "O -3.227 0.599 -0.835", "O 0.099 -1.272 -1.550", "O 0.127 2.507 -1.009", "H 0.490 -2.488 3.641", "H 1.585 -2.514 1.415", "H -0.790 -3.199 1.634", "H -1.539 0.356 2.754", "H 2.652 1.288 1.577", "H 1.079 3.001 2.443", "H 1.864 1.172 3.929", "H 2.353 -2.063 -2.721", "H 2.577 -0.655 -0.604", "H 1.847 0.428 -2.780", "H -2.538 -0.069 -2.430", "H -3.415 1.548 -0.892", "H -2.342 0.538 -0.359", "H -0.262 -0.654 -0.839", "H -1.220 -0.812 -2.701", "H -0.226 1.700 -0.536", "H 0.691 2.151 -1.710"]}, "run_times": ["search by a learned potential (OrbMol-v2) plus a model of solvation (26 atoms): 805 s on 32 vCPUs (AMD EPYC).", "convergence of saddles, with the descents to their ends, by B3LYP-D4 in C-PCM water, in PySCF, 4 runs (26 atoms): 503 to 1,272 s each on 8 vCPUs (AMD EPYC, Intel Xeon).", "relaxation of the lowest candidates by B3LYP-D4 in C-PCM water, in PySCF, 4 runs (15 to 26 atoms): 262 to 534 s each on 8 vCPUs (AMD EPYC, Intel Xeon).", "vibrations by B3LYP-D4 in C-PCM water, in PySCF, 5 runs (26 atoms): 498 to 634 s each on 32 vCPUs (AMD EPYC).", "search by a learned potential (OrbMol-v2) plus a model of solvation, 3 runs (12 to 15 atoms): 77 to 329 s each on 16 vCPUs (AMD EPYC, Intel Xeon).", "relaxation of the lowest candidates by B3LYP-D4 in C-PCM water, in PySCF, 4 runs (3 to 14 atoms): 17 to 139 s each on 4 vCPUs (AMD EPYC).", "vibrations by B3LYP-D4 in C-PCM water, in PySCF, 2 runs (14 to 15 atoms): 179 to 197 s each on 16 vCPUs (AMD EPYC, Intel Xeon).", "vibrations by B3LYP-D4 in C-PCM water, in PySCF, 3 runs (3 to 12 atoms): 7 to 170 s each on 4 vCPUs (AMD EPYC).", "search by a learned potential (OrbMol-v2) plus a model of solvation, 2 runs (3 to 4 atoms): 10 to 60 s each on 4 vCPUs (AMD EPYC).", "def2-TZVPD single points in PySCF, in four functionals in SMD water, and in ωB97M-V also in C-PCM and a vacuum, 10 runs (3 to 26 atoms): 18 to 1,201 s each on 4 vCPUs (AMD EPYC, Intel Xeon)."]}